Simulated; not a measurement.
{"formula": "Ta3V2B6", "space_group": "Cmmm", "property": "electric field gradients and quadrupole couplings", "method": {"name": "r²SCAN", "program": "dft", "known_error": "In our tests on 74 crystals, 83 quadrupole couplings of various elements lay typically 10% from the measured ones, and within 25% four times in five, though small ones can be far off."}, "notes": ["The gradients are for atoms at rest. Vzz is the tensor's principal value of largest size. A coupling is the size of eQVzz/h, for the isotope's tabulated quadrupole moment Q (Stone, IAEA, INDC(NDS)-0833, 2021). A site's number counts its element's sites in the structure's order.", "Spin–orbit coupling is left out, which can move the gradients at and beside Ta. In our tests it moved some heavy elements' by next to nothing, and Bi's in Bi₂Se₃ by over half."], "caution": "Some of these results are doubtful; see the notes after them.", "values": {"sites": {"Ta1": {"Vzz_1e21_V_per_m2": 9.35, "asymmetry": 0.48, "isotope": "181Ta", "quadrupole_coupling_size_MHz": 716, "highest_NQR_line_MHz": 150}, "Ta2": {"Vzz_1e21_V_per_m2": 6.15, "asymmetry": 0.4, "isotope": "181Ta", "quadrupole_coupling_size_MHz": 472, "highest_NQR_line_MHz": 99.4}, "V": {"Vzz_1e21_V_per_m2": 1.06, "asymmetry": 0.98, "isotope": "51V", "quadrupole_coupling_size_MHz": 1.34, "highest_NQR_line_MHz": 0.257}, "B1": {"Vzz_1e21_V_per_m2": -0.41, "asymmetry": 0.1, "Vzz_axis": "along c", "isotope": "11B", "quadrupole_coupling_size_MHz": 0.399, "highest_NQR_line_MHz": 0.2}, "B2": {"Vzz_1e21_V_per_m2": -0.11, "asymmetry": 0.89, "Vzz_axis": "along b", "isotope": "11B", "quadrupole_coupling_size_MHz": 0.104, "highest_NQR_line_MHz": 0.058}, "B3": {"Vzz_1e21_V_per_m2": -0.16, "asymmetry": 0.32, "Vzz_axis": "along c", "isotope": "11B", "quadrupole_coupling_size_MHz": 0.154, "highest_NQR_line_MHz": 0.078}}}, "structure": {"cell": {"a": 3.076, "b": 22.086, "c": 3.199}, "sites": [["Ta", "2a", 0, 0, 0], ["Ta", "4j", 0, 0.1919, 0.5], ["V", "4i", 0, 0.3867, 0], ["B", "4i", 0, 0.2734, 0], ["B", "4j", 0, 0.084, 0.5], ["B", "4j", 0, 0.4586, 0.5]], "relaxed_in": "r²SCAN", "starting_structure": "a calculated one from the Open Quantum Materials Database"}, "ground_state": {"method": "r²SCAN", "program": "dft", "energy_above_hull_meV_per_atom": 16, "magnetic_order": "none"}, "notes_on_the_results": {"notes": ["By Löwdin's projections, B1's p orbital along the axis of Vzz holds 0.95 electrons, and the two across it 0.87 each on average; B2's p orbital along the axis of Vzz holds 0.94 electrons, and the two across it 0.89 each on average; B3's p orbital along the axis of Vzz holds 0.95 electrons, and the two across it 0.86 each on average. These counts move charge from anions to cations, so they compare only between sites with like neighbours, and to about 0.03 electron. In our tests an imbalance of under 0.2 electron followed the gradient poorly.", "At Ta1, Ta2 and V, a coarser mesh of k-points may change the gradient by up to a quarter, or by 0.04 × 10²¹ V/m² where it is small.", "Where the asymmetry is near 1, Vzz's sign and axis say little."]}, "run_times": {"this_property": ["r²SCAN single point with electric field gradients, 2 runs (11 atoms): 8 s (960 k-points) and 14 s (2,340 k-points) on 16 vCPUs (AMD EPYC).", "r²SCAN single point (11 atoms, 960 k-points): 9 s on 16 vCPUs (AMD EPYC).", "Together these used 8.3 vCPU-minutes."]}}